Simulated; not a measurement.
{"formula": "Sr2MnRh4Sn3", "space_group": "P-4m2", "property": "altermagnetism and spin splitting", "method": {"name": "r²SCAN", "program": "dft", "known_error": "Its classing of a given order agreed with a second analysis for all 137 antiferromagnets in our tests, so it is as sure as the calculated order and structure."}, "notes": ["In the calculated order, spins are opposed in all of the Mn–Mn pairs at 4.46 Å and in none at 6.30 Å. The real crystal's pattern can be another.", "The values leave out spin–orbit coupling.", "The remaining notes are on the crystal's structure and ground state.", "r²SCAN can give a metal moments that are too large, or that the real one lacks, and can choose the wrong order."], "values": {"is_altermagnet": false, "largest_spin_moment_within_a_sphere_μB": 4.03}, "structure": {"cell": {"a": 4.455, "c": 10.842}, "sites": [["Sr", "2g", 0, 0.5, 0.2512], ["Mn", "1a", 0, 0, 0], ["Rh", "1c", 0.5, 0.5, 0.5], ["Rh", "1d", 0, 0, 0.5], ["Rh", "2g", 0, 0.5, 0.8725], ["Sn", "1b", 0.5, 0.5, 0], ["Sn", "2g", 0, 0.5, 0.6274]], "relaxed_in": "r²SCAN", "starting_structure": "a calculated one from the Alexandria database"}, "ground_state": {"method": "r²SCAN", "program": "dft", "energy_above_hull_meV_per_atom": 28, "magnetic_order": "antiferromagnetic"}, "notes_on_the_results": {"notes": ["It isn't an altermagnet, since a translation takes one spin's atoms to the other's, which makes the two spins' bands the same at every k-point. None of the orders that were searched is one."]}}